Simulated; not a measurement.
{"formula": "K2UTe3", "space_group": "C2/m", "property": "Bader charges", "method": {"name": "r²SCAN+rVV10, with Bader's analysis of the density", "program": "our DFT code", "known_error": "In our tests on over 100 crystals, our DFT code's and VASP's mean charges of an element differed by 0.01 e in the median, and by about 0.3 e at most, in perchlorates, where our DFT code's match a calculation with all the electrons."}, "notes": ["A Bader charge is not an oxidation state: in a salt it's usually smaller, and in an alloy it also counts how the atoms share the space.", "Our own script averages the atoms' charges, and gives any maximum of the density on a bond between two like atoms of a non-metal or metalloid to those atoms.", "The values leave out spin–orbit coupling.", "The remaining notes are on the crystal's structure and ground state.", "A partly filled 5f shell has several states in r²SCAN, and a calculation can end in one that is up to 0.1 eV per atom above the lowest, with another gap and another ranking of the magnetic orders.", "The ground state's moments on uranium are the spins alone, without the orbital moments that spin–orbit coupling brings. The real moments on uranium, and their order, may be quite different, or they may vanish.", "r²SCAN+rVV10 can choose the wrong magnetic order, or give one to a crystal that really has none."], "caution": "The crystal's structure or ground state is in some doubt; see the notes after the results.", "values": {"mean_charges_e": {"K": 0.79, "U": 1.79, "Te": -1.12}, "mean_basin_volumes_Å3": {"K": 22.4, "U": 23.4, "Te": 51.9}}, "structure": {"cell": {"a": 8.021, "b": 13.855, "c": 8.497, "beta": 108.4}, "sites": [["K", "2a", 0, 0, 0], ["K", "2d", 0, 0.5, 0.5], ["K", "4g", 0, 0.346, 0], ["U", "4h", 0, 0.168, 0.5], ["Te", "4i", 0.2067, 0, 0.7125], ["Te", "8j", 0.2434, 0.1834, 0.2818]], "relaxed_in": "r²SCAN+rVV10", "starting_structure": "a measured one from the Crystallography Open Database"}, "ground_state": {"method": "r²SCAN+rVV10", "program": "our DFT code", "energy_above_hull_meV_per_atom": 0, "magnetic_order": "antiferromagnetic"}, "notes_on_the_results": {"notes": ["The remaining notes are on the crystal's structure and ground state.", "The ground state's band edges weren't searched for again with spin–orbit coupling, so its gap with that may be too wide.", "In r²SCAN+rVV10, a gap as narrow as this crystal's is often half the real one, or less."]}, "run_times": {"this_property": ["Our DFT code, r²SCAN+rVV10 single point with Bader charges (24 atoms, 64 k-points, spin-polarised): 3.5 min on 16 vCPUs (AMD EPYC)."]}}